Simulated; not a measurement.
{"formula": "La3Pd8Zn3", "space_group": "C2/m", "property": "relaxed structure and formation energy", "method": {"name": "r²SCAN", "program": "dft", "known_error": "On alloys and other crystals with few anions or none in our tests, it missed measured formation enthalpies by 0.05 eV per atom and volumes by 1.5% on average. Its competing phases and elements may have used any of our builds. Put on one zero, their energies agreed within 0.13 meV per atom in nine of ten, but about one magnetic run in fifty ended in another state."}, "notes": ["A learned potential took the relaxation's first steps, and DFT finished it. No distortion of lower symmetry was looked for, except any that an order of spins or orbitals brings, so the crystal may be unstable against one.", "The hull is built from a list of measured and predicted phases of these elements, in the same method. Most of those were relaxed by a learned potential and then loosely by DFT, which in a few left the potential's cell as it was.", "In our tests the cohesive energies of 22 transition metals missed by 0.4 eV per atom on average, and a compound carries its elements' errors in proportion.", "The states at the Fermi level are averaged over about 0.1 eV.", "A label such as La1 counts that element's sites, in the structure's order.", "The formation energy is relative to double hcp La, fcc Pd (ferromagnetic in r²SCAN, unlike the real metal; the moments lower that metal by about 10 meV per Pd atom) and hcp Zn.", "Our list of phases has no other structure of this formula, so none was compared."], "structure": {"cell": {"a": 15.867, "b": 4.432, "c": 9.099, "beta": 123.45}, "sites": [["La", "2a", 0, 0, 0], ["La", "4i", 0.3018, 0, 0.327], ["Pd", "4i", 0.1204, 0, 0.3975], ["Pd", "4i", 0.1259, 0, 0.8401], ["Pd", "4i", 0.3404, 0, 0.7293], ["Pd", "4i", 0.4958, 0, 0.3176], ["Zn", "2c", 0, 0, 0.5], ["Zn", "4i", 0.3243, 0, 0.9912]], "relaxed_in": "r²SCAN", "before_relaxation": {"source": "a calculated one from the Alexandria database", "space_group": "C2/m", "cell": {"a": 15.913, "b": 4.491, "c": 9.171, "beta": 123.85}, "sites": [["La", "2a", 0, 0, 0], ["La", "4i", 0.3014, 0, 0.3252], ["Pd", "4i", 0.1228, 0, 0.4005], ["Pd", "4i", 0.126, 0, 0.841], ["Pd", "4i", 0.34, 0, 0.728], ["Pd", "4i", 0.4967, 0, 0.3195], ["Zn", "2c", 0, 0, 0.5], ["Zn", "4i", 0.3258, 0, 0.9917]]}}, "values": {"formation_energy_eV_per_atom": -0.744, "energy_above_hull_meV_per_atom": 45, "cohesive_energy_eV_per_atom": 4.25, "band_gap_eV": 0.0, "states_at_fermi_level_per_eV_per_atom": 0.51, "unenhanced_sommerfeld_coefficient_mJ_per_K2_per_mol_of_atoms": 1.21, "density_g_per_cm3": 9.11, "volume_Å3_per_atom": 19.07, "magnetic_order": "none", "dimensions_of_bonding": 3, "is_polar": false, "nearest_neighbours_Å": {"Pd–Zn": 2.53, "La–Pd": 3.0}, "neighbours": {"La1": "8 Pd (2 at 3.02, 2 at 3.05 and 4 at 3.24 Å), 4 Zn at 3.53 Å and 2 La at 4.01 Å [4 more Pd at 3.67 Å]", "La2": "11 Pd at 3.00 to 3.71 Å, 5 Zn (1 at 3.27, 2 at 3.30 and 2 at 3.44 Å) and 1 La at 4.01 Å", "Pd1": "1 Zn at 2.55 Å, 6 Pd at 2.72 to 3.26 Å and 4 La (1 at 3.02, 2 at 3.05 and 1 at 3.28 Å)", "Pd2": "4 Zn (2 at 2.56, 1 at 2.60 and 1 at 2.65 Å), 2 Pd at 2.76 Å and 3 La (1 at 3.05 and 2 at 3.23 Å)", "Pd3": "1 Zn at 2.53 Å, 4 Pd (2 at 2.72, 1 at 2.86 and 1 at 3.11 Å) and 5 La (2 at 3.00, 2 at 3.24 and 1 at 3.36 Å)", "Pd4": "3 Zn (1 at 2.70 and 2 at 2.75 Å), 6 Pd (5 at 2.76 to 2.86 and 1 at 3.25 Å) and 2 La at 3.05 and 3.13 Å", "Zn1": "8 Pd (2 at 2.55, 2 at 2.60 and 4 at 2.75 Å) and 4 La at 3.44 Å", "Zn2": "5 Pd at 2.53 to 2.70 Å, 5 La (1 at 3.27, 2 at 3.30 and 2 at 3.53 Å) and 2 Zn at 3.30 Å"}, "lowest_mixture_of_other_formulas": [{"formula": "La6Pd13Zn4", "space_group": "Im-3m", "share_of_atoms": 0.712, "formation_energy_eV_per_atom": -0.825, "structure_is_from": "the Materials Project"}, {"formula": "PdZn", "space_group": "P4/mmm", "share_of_atoms": 0.167, "formation_energy_eV_per_atom": -0.596, "structure_is_from": "the Materials Project"}, {"formula": "La4Pd12Zn", "space_group": "Im-3m", "share_of_atoms": 0.121, "formation_energy_eV_per_atom": -0.84, "structure_is_by_analogy": true}], "energy_above_that_mixture_meV_per_atom": 45}, "notes_on_the_results": {"notes": ["No lower state came from starting with parallel spins."]}, "run_times": {"relaxation_and_ground_state": ["The learned potential PET-MAD, first guess at the structure, which DFT may not use (14 atoms): 11 s on 4 vCPUs (AMD EPYC).", "r²SCAN single point, 2 runs (14 atoms): 25 s (135 k-points, light settings) and 26 s (40 k-points, spin-polarised) on 4 vCPUs (Intel Xeon).", "r²SCAN single point, 3 runs (14 atoms): from 9 s (135 k-points, spin-polarised, light settings) to 27 s (360 k-points) on 16 vCPUs, summing to 56 s.", "r²SCAN relaxation (14 atoms, 144 k-points, 6 steps): 33 s on 16 vCPUs (Intel Xeon).", "r²SCAN single point with band energies (14 atoms, 189 k-points, bands at 270 k-points): 43 s on 16 vCPUs (Intel Xeon).", "Together these used 39 vCPU-minutes."]}}